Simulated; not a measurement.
{"pair": "Zn–Mo", "atomic_numbers": [30, 42], "series": ["Short-range repulsion between Zn and another atom", "Short-range repulsion between Mo and another atom"], "about": "The energy of two neutral atoms as they're pushed together, over that of the separate atoms in the same method. It sets how an ion scatters and slows in plasma etching, sputtering and implantation. Each value is that of the lowest electronic state found with the nuclei at rest. A real collision can be too fast to stay in that state, and can eject electrons, and in a solid the neighbours change the last few eV.", "method": "All-electron calculations in PySCF, spin-unrestricted, with scalar relativity (spin-free X2C), Gaussian nuclei, density fitting and no spin–orbit coupling. The basis is Dyall's uncontracted all-electron triple-zeta one, to which we added even-tempered diffuse functions, and d and f functions in its gaps. It has no counterpoise correction. Of the functionals, r²SCAN is the main one, and only ωB97M-V has a term for dispersion.", "search": "At each distance r²SCAN searched the spins and the numbers of filled σ, π, δ and φ orbitals, in the like double-zeta basis, with real orbitals and the symmetry C2v. It moved one electron at a time, tried the neighbouring distances' configurations and orbitals, and tried opposite spins on the two atoms. The other methods ranked up to twelve of its configurations within 2 eV of its lowest, in that basis. Its own lowest few and each of theirs were then run in the triple-zeta basis, where each method gives its lowest. They all start from r²SCAN's orbitals, so they can miss a state that it puts higher or lacks, as where Hartree–Fock would part the two spins further, or slide into another of the same symmetry. No solution's stability was tested, so one may be a saddle point, and too high. For each free atom, up to eight within 2 eV were run in every method. A d-block atom was also run from every high-spin filling of its s and d orbitals, and of their hybrids. Under about 100 eV, Hartree–Fock then made a like search of its own for the pair, and gives the lower of its two results. MP2 and CCSD(T) weren't run on that search's states.", "correlated_methods": "CCSD(T) is unrestricted MP2 in the triple-zeta basis, plus the difference between CCSD(T) and MP2 in the double-zeta one, without its highest empty orbitals. For the pair it's the lowest over the configurations that are lowest in r²SCAN, ωB97M-V or MP2. A run with an amplitude over 0.6 has broken down, and isn't counted, for the pair or for an atom. CCSD(T) also needs the same Hartree–Fock determinant in both bases. So under 100 eV it isn't given where a jump in the difference between their MP2 correlation energies suggests otherwise, as at about 0.2% of points. MP2 and CCSD(T) correlate the outer 34 of the 72 electrons, and are given only at distances where a gap still lies between those and the rest. In MP2 tests of four heavy pairs that freeze shallow shells, that raised the repulsion by up to 4% at 20 to 110 eV, and by up to 16% at a few eV.", "formulas": "ZBL, Kr–C and Molière aren't calculations of this pair. They're the general screened Coulomb formulas that simulators of sputtering and implantation use, with the last two on Firsov's screening length, as in SDTrimSP's manual (Mutzke et al., report IPP 2019-02).", "numerical_checks": "A sample of 89 pairs was searched again, about twice as widely. Atoms with open d shells are the hardest to search, and there is one such atom in 39 of those pairs, and two in 14. Of the sample's 1845 distances, the second search was over 0.05 eV lower at 5 (at worst by 0.08 eV, for Mg–La at 2.2 Å, or 4% of its energy of 2.11 eV), and the first at 4 (at worst by 0.12 eV, for Br–Zr at 2 Å, or 7.1% of its energy of -1.67 eV). At 24 test geometries of 12 pairs, a much finer grid, exact integrals on the same density, and dropping fewer nearly dependent functions each moved r²SCAN's repulsion by at most 0.004 eV, and at most 0.7%.", "lab_check": "This sort of pair hasn't been checked against measurements, which we have only for pairs of noble gases. Pairs of noble gases missed our check against 26 curves of 14 pairs, which were fitted to the scattering of fast beams between 1954 and 1974, and mostly come from one review (Leonas, Sov. Phys. Usp. 15, 266 (1973)). At the middles of those curves, from 0.4 to 78 eV, r²SCAN's closest approach is off by a mean 5.4% (the mark was 5%, the signed mean is +3.7% and the worst 13%), CCSD(T)'s by 5.4% and the ZBL formula's by 9.7%. In its changes between pairs, of a mean 0.61 Å, r²SCAN is off by 21% (the mark was a third), with the right sign in 219 of the 222 over 0.1 Å.", "free_atoms_in_r²SCAN": {"Zn": {"spin": 0, "highest_filled_level_eV": -6.22}, "Mo": {"spin": 6, "highest_filled_level_eV": -4.82}}, "energies_eV": [{"distance_Å": 0.3, "r²SCAN": 8050.0, "LDA": 8031.0, "PBE0": 8045.2, "ωB97M-V": 8049.6, "Hartree–Fock": 8055.4, "MP2": 8055.1, "CCSD(T)": 8054.6, "ZBL": 8170.9, "Kr–C": 7983.0, "Molière": 8350.0}, {"distance_Å": 0.35, "r²SCAN": 5419.6, "LDA": 5404.2, "PBE0": 5416.9, "ωB97M-V": 5420.0, "Hartree–Fock": 5428.1, "MP2": 5424.2, "CCSD(T)": 5424.9, "ZBL": 5505.6, "Kr–C": 5392.2, "Molière": 5882.6}, {"distance_Å": 0.4, "r²SCAN": 3753.7, "LDA": 3740.6, "PBE0": 3750.9, "ωB97M-V": 3753.7, "Hartree–Fock": 3759.0, "MP2": 3757.9, "CCSD(T)": 3757.3, "ZBL": 3837.6, "Kr–C": 3758.2, "Molière": 4277.1}, {"distance_Å": 0.45, "r²SCAN": 2679.1, "LDA": 2668.2, "PBE0": 2676.8, "ωB97M-V": 2679.1, "Hartree–Fock": 2683.3, "MP2": 2682.6, "CCSD(T)": 2682.0, "ZBL": 2748.8, "Kr–C": 2686.3, "Molière": 3180.8}, {"distance_Å": 0.5, "r²SCAN": 1973.0, "LDA": 1964.2, "PBE0": 1971.5, "ωB97M-V": 1973.3, "Hartree–Fock": 1977.6, "MP2": 1976.5, "CCSD(T)": 1976.0, "ZBL": 2013.0, "Kr–C": 1960.8, "Molière": 2405.4}, {"distance_Å": 0.6, "r²SCAN": 1057.6, "LDA": 1051.6, "PBE0": 1056.7, "ωB97M-V": 1057.8, "Hartree–Fock": 1060.0, "MP2": 1059.1, "CCSD(T)": 1058.6, "ZBL": 1137.3, "Kr–C": 1098.8, "Molière": 1424.8}, {"distance_Å": 0.7, "r²SCAN": 580.6, "LDA": 576.4, "PBE0": 580.1, "ωB97M-V": 580.7, "Hartree–Fock": 582.3, "MP2": 581.3, "CCSD(T)": 581.0, "ZBL": 677.1, "Kr–C": 648.8, "Molière": 871.6}, {"distance_Å": 0.8, "r²SCAN": 339.6, "LDA": 336.3, "PBE0": 339.4, "ωB97M-V": 339.7, "Hartree–Fock": 341.7, "MP2": 340.0, "CCSD(T)": 339.9, "ZBL": 419.1, "Kr–C": 398.3, "Molière": 545.2}, {"distance_Å": 0.9, "r²SCAN": 209.2, "LDA": 206.3, "PBE0": 209.1, "ωB97M-V": 209.2, "Hartree–Fock": 212.0, "MP2": 209.3, "CCSD(T)": 209.6, "ZBL": 267.4, "Kr–C": 251.8, "Molière": 346.6}, {"distance_Å": 1.0, "r²SCAN": 133.2, "LDA": 130.4, "PBE0": 133.2, "ωB97M-V": 133.1, "Hartree–Fock": 136.9, "MP2": 133.0, "CCSD(T)": 133.6, "ZBL": 174.9, "Kr–C": 162.7, "Molière": 223.1}, {"distance_Å": 1.1, "r²SCAN": 85.98, "LDA": 83.54, "PBE0": 86.28, "ωB97M-V": 86.25, "Hartree–Fock": 90.44, "MP2": 85.73, "CCSD(T)": 86.69, "ZBL": 116.8, "Kr–C": 106.9, "Molière": 145.1}, {"distance_Å": 1.2, "r²SCAN": 56.03, "LDA": 53.76, "PBE0": 56.43, "ωB97M-V": 56.41, "Hartree–Fock": 60.85, "MP2": 55.89, "CCSD(T)": 56.75, "ZBL": 79.55, "Kr–C": 71.15, "Molière": 95.18}, {"distance_Å": 1.3, "r²SCAN": 36.87, "LDA": 34.79, "PBE0": 37.28, "ωB97M-V": 37.19, "Hartree–Fock": 41.56, "MP2": 36.81, "CCSD(T)": 37.54, "ZBL": 55.1, "Kr–C": 47.84, "Molière": 62.86}, {"distance_Å": 1.4, "r²SCAN": 24.66, "LDA": 22.75, "PBE0": 25.06, "ωB97M-V": 24.92, "Hartree–Fock": 29.13, "MP2": 24.65, "CCSD(T)": 25.25, "ZBL": 38.77, "Kr–C": 32.43, "Molière": 41.76}, {"distance_Å": 1.5, "r²SCAN": 16.66, "LDA": 15.04, "PBE0": 17.15, "ωB97M-V": 17.02, "Hartree–Fock": 20.19, "MP2": 16.82, "CCSD(T)": 17.3, "ZBL": 27.67, "Kr–C": 22.13, "Molière": 27.88}, {"distance_Å": 1.6, "r²SCAN": 11.22, "LDA": 9.828, "PBE0": 11.63, "ωB97M-V": 11.68, "Hartree–Fock": 14.16, "MP2": 11.72, "CCSD(T)": 11.79, "ZBL": 20.02, "Kr–C": 15.18, "Molière": 18.7}, {"distance_Å": 1.8, "r²SCAN": 5.115, "LDA": 4.021, "PBE0": 5.444, "ωB97M-V": 5.483, "Hartree–Fock": 7.108, "MP2": 5.273, "CCSD(T)": 5.487, "ZBL": 10.85, "Kr–C": 7.238, "Molière": 8.51}, {"distance_Å": 2.0, "r²SCAN": 1.961, "LDA": 1.259, "PBE0": 2.213, "ωB97M-V": 2.341, "Hartree–Fock": 3.58, "MP2": 2.071, "CCSD(T)": 2.248, "ZBL": 6.112, "Kr–C": 3.499, "Molière": 3.92}, {"distance_Å": 2.2, "r²SCAN": 0.477, "LDA": -0.071, "PBE0": 0.668, "ωB97M-V": 0.789, "Hartree–Fock": 1.779, "MP2": 0.57, "CCSD(T)": 0.712, "ZBL": 3.554, "Kr–C": 1.709, "Molière": 1.824}, {"distance_Å": 2.4, "r²SCAN": -0.171, "LDA": -0.596, "PBE0": -0.023, "ωB97M-V": 0.088, "Hartree–Fock": 0.864, "MP2": -0.067, "CCSD(T)": 0.034, "ZBL": 2.118, "Kr–C": 0.842, "Molière": 0.856}, {"distance_Å": 2.6, "r²SCAN": -0.404, "LDA": -0.732, "PBE0": -0.288, "ωB97M-V": -0.187, "Hartree–Fock": 0.41, "MP2": -0.286, "CCSD(T)": -0.222, "ZBL": 1.286, "Kr–C": 0.418, "Molière": 0.404}], "closest_approach": {"about": "The turning point of a head-on collision with that energy in the centre-of-mass frame, by interpolating each method's energies.", "values": [{"energy_eV": 1, "distance_Å": {"r²SCAN": 2.11, "LDA": 2.029, "PBE0": 2.142, "ωB97M-V": 2.162, "Hartree–Fock": 2.36, "MP2": 2.124, "CCSD(T)": 2.148, "ZBL": 2.703, "Kr–C": 2.351, "Molière": 2.359}, "formulas'_errors_in_%_of_r²SCAN's_distance": {"ZBL": 28.1, "Kr–C": 11.4, "Molière": 11.8}, "of_the_methods_but_Hartree–Fock": {"spread_in_%_of_r²SCAN's_distance": 6.3, "against_ZBL": "all stop the atoms closer together"}}, {"energy_eV": 3, "distance_Å": {"r²SCAN": 1.917, "LDA": 1.858, "PBE0": 1.937, "ωB97M-V": 1.945, "Hartree–Fock": 2.051, "MP2": 1.925, "CCSD(T)": 1.939, "ZBL": 2.265, "Kr–C": 2.043, "Molière": 2.07}, "formulas'_errors_in_%_of_r²SCAN's_distance": {"ZBL": 18.1, "Kr–C": 6.6, "Molière": 8.0}, "of_the_methods_but_Hartree–Fock": {"spread_in_%_of_r²SCAN's_distance": 4.5, "against_ZBL": "all stop the atoms closer together"}}, {"energy_eV": 10, "distance_Å": {"r²SCAN": 1.63, "LDA": 1.596, "PBE0": 1.64, "ωB97M-V": 1.641, "Hartree–Fock": 1.7, "MP2": 1.642, "CCSD(T)": 1.643, "ZBL": 1.828, "Kr–C": 1.712, "Molière": 1.759}, "formulas'_errors_in_%_of_r²SCAN's_distance": {"ZBL": 12.2, "Kr–C": 5.1, "Molière": 7.9}, "of_the_methods_but_Hartree–Fock": {"spread_in_%_of_r²SCAN's_distance": 2.9, "against_ZBL": "all stop the atoms closer together"}}, {"energy_eV": 30, "distance_Å": {"r²SCAN": 1.351, "LDA": 1.335, "PBE0": 1.354, "ωB97M-V": 1.353, "Hartree–Fock": 1.392, "MP2": 1.35, "CCSD(T)": 1.356, "ZBL": 1.476, "Kr–C": 1.42, "Molière": 1.482}, "formulas'_errors_in_%_of_r²SCAN's_distance": {"ZBL": 9.2, "Kr–C": 5.1, "Molière": 9.7}, "of_the_methods_but_Hartree–Fock": {"spread_in_%_of_r²SCAN's_distance": 1.6, "against_ZBL": "all stop the atoms closer together"}}, {"energy_eV": 100, "distance_Å": {"r²SCAN": 1.065, "LDA": 1.059, "PBE0": 1.066, "ωB97M-V": 1.066, "Hartree–Fock": 1.075, "MP2": 1.065, "CCSD(T)": 1.067, "ZBL": 1.14, "Kr–C": 1.116, "Molière": 1.188}, "formulas'_errors_in_%_of_r²SCAN's_distance": {"ZBL": 7.0, "Kr–C": 4.8, "Molière": 11.6}, "of_the_methods_but_Hartree–Fock": {"spread_in_%_of_r²SCAN's_distance": 0.7, "against_ZBL": "all stop the atoms closer together"}}, {"energy_eV": 300, "distance_Å": {"r²SCAN": 0.825, "LDA": 0.823, "PBE0": 0.825, "ωB97M-V": 0.825, "Hartree–Fock": 0.826, "MP2": 0.825, "CCSD(T)": 0.825, "ZBL": 0.874, "Kr–C": 0.861, "Molière": 0.933}, "formulas'_errors_in_%_of_r²SCAN's_distance": {"ZBL": 5.9, "Kr–C": 4.4, "Molière": 13.1}, "of_the_methods_but_Hartree–Fock": {"spread_in_%_of_r²SCAN's_distance": 0.3, "against_ZBL": "all stop the atoms closer together"}}, {"energy_eV": 1000, "distance_Å": {"r²SCAN": 0.609, "LDA": 0.608, "PBE0": 0.609, "ωB97M-V": 0.609, "Hartree–Fock": 0.61, "MP2": 0.609, "CCSD(T)": 0.609, "ZBL": 0.624, "Kr–C": 0.617, "Molière": 0.672}, "formulas'_errors_in_%_of_r²SCAN's_distance": {"ZBL": 2.4, "Kr–C": 1.3, "Molière": 10.2}, "of_the_methods_but_Hartree–Fock": {"spread_in_%_of_r²SCAN's_distance": 0.2, "against_ZBL": "all stop the atoms closer together"}}, {"energy_eV": 3000, "distance_Å": {"r²SCAN": 0.4327, "LDA": 0.4321, "PBE0": 0.4326, "ωB97M-V": 0.4327, "Hartree–Fock": 0.4329, "MP2": 0.4329, "CCSD(T)": 0.4328, "ZBL": 0.4365, "Kr–C": 0.4332, "Molière": 0.4603}, "formulas'_errors_in_%_of_r²SCAN's_distance": {"ZBL": 0.9, "Kr–C": 0.1, "Molière": 6.4}, "of_the_methods_but_Hartree–Fock": {"spread_in_%_of_r²SCAN's_distance": 0.2, "against_ZBL": "all stop the atoms closer together"}}]}, "momentum_transfer_cross_section": {"about": "The classical scattering integral of 1 − cos θ over the impact area, at that energy in the centre-of-mass frame, by our own quadrature. A calculated curve counts only where it's positive, so the pair's attraction is left out. The nuclear stopping is the energy that the moving atom loses to one at rest, integrated over the impact area, and so is that area times half its loss in a head-on collision. It's for the elements' mean masses, and leaves out electronic stopping.", "values": [{"energy_eV": 100, "area_Å²": {"r²SCAN": 4.14, "LDA": 4.08, "PBE0": 4.14, "ωB97M-V": 4.14, "Hartree–Fock": 4.26, "MP2": 4.13, "CCSD(T)": 4.15, "ZBL": 4.77, "Kr–C": 4.54, "Molière": 5.08}, "formulas'_errors_in_%_of_r²SCAN's_area": {"ZBL": 15.3, "Kr–C": 9.8, "Molière": 22.7}, "nuclear_stopping": {"Zn on Mo": {"energy_in_the_laboratory_eV": 168, "eV_Å²": {"r²SCAN": 335.0, "ZBL": 387.0}}, "Mo on Zn": {"energy_in_the_laboratory_eV": 247, "eV_Å²": {"r²SCAN": 492.0, "ZBL": 567.0}}}}, {"energy_eV": 300, "area_Å²": {"r²SCAN": 2.55, "LDA": 2.53, "PBE0": 2.55, "ωB97M-V": 2.55, "Hartree–Fock": 2.57, "MP2": 2.55, "CCSD(T)": 2.55, "ZBL": 2.88, "Kr–C": 2.79, "Molière": 3.23}, "formulas'_errors_in_%_of_r²SCAN's_area": {"ZBL": 12.8, "Kr–C": 9.4, "Molière": 26.8}, "nuclear_stopping": {"Zn on Mo": {"energy_in_the_laboratory_eV": 504, "eV_Å²": {"r²SCAN": 620.0, "ZBL": 699.0}}, "Mo on Zn": {"energy_in_the_laboratory_eV": 740, "eV_Å²": {"r²SCAN": 910.0, "ZBL": 1030.0}}}}, {"energy_eV": 1000, "area_Å²": {"r²SCAN": 1.41, "LDA": 1.4, "PBE0": 1.41, "ωB97M-V": 1.41, "Hartree–Fock": 1.41, "MP2": 1.41, "CCSD(T)": 1.41, "ZBL": 1.53, "Kr–C": 1.49, "Molière": 1.77}, "formulas'_errors_in_%_of_r²SCAN's_area": {"ZBL": 8.3, "Kr–C": 5.9, "Molière": 25.6}, "nuclear_stopping": {"Zn on Mo": {"energy_in_the_laboratory_eV": 1681, "eV_Å²": {"r²SCAN": 1140.0, "ZBL": 1240.0}}, "Mo on Zn": {"energy_in_the_laboratory_eV": 2468, "eV_Å²": {"r²SCAN": 1670.0, "ZBL": 1810.0}}}}, {"energy_eV": 3000, "area_Å²": {"r²SCAN": 0.763, "LDA": 0.761, "PBE0": 0.762, "ωB97M-V": 0.763, "Hartree–Fock": 0.763, "MP2": 0.764, "CCSD(T)": 0.763, "ZBL": 0.78, "Kr–C": 0.767, "Molière": 0.892}, "formulas'_errors_in_%_of_r²SCAN's_area": {"ZBL": 2.2, "Kr–C": 0.5, "Molière": 16.9}, "nuclear_stopping": {"Zn on Mo": {"energy_in_the_laboratory_eV": 5044, "eV_Å²": {"r²SCAN": 1860.0, "ZBL": 1900.0}}, "Mo on Zn": {"energy_in_the_laboratory_eV": 7403, "eV_Å²": {"r²SCAN": 2720.0, "ZBL": 2780.0}}}}]}, "electronic_states": {"about": "In r²SCAN. The screening is the energy as a share of the bare nuclei's repulsion. The spin is the excess of electrons with one spin over those with the other, or 2S. Where S² is well over S(S + 1), the determinant mixes several spin states, and its spin needn't be the true ground state's. Other methods' spins are given where their lowest configuration's differs. A dipole is positive if the second atom's end is. The next configuration's energy is over the lowest's, and is given only where one that was run lies within 1 eV. It has to differ in its numbers of σ, π, δ or φ electrons, or of doubly filled orbitals.", "values": [{"distance_Å": 0.3, "screening": 0.133, "electrons": "29 σ, 31 π, 12 δ", "spin": 2, "S²": 2.01, "highest_filled_level_eV": -3.99, "dipole_D": -0.98, "spin_in_other_methods": {"MP2": 0}, "next_configuration_eV": 0.43, "starts_tried": 11}, {"distance_Å": 0.35, "screening": 0.105, "electrons": "28 σ, 32 π, 12 δ", "spin": 0, "S²": 0.0, "highest_filled_level_eV": -2.76, "dipole_D": 2.66, "spin_in_other_methods": {"Hartree–Fock": 2}, "next_configuration_eV": 0.27, "starts_tried": 14}, {"distance_Å": 0.4, "screening": 0.0828, "electrons": "28 σ, 32 π, 12 δ", "spin": 0, "S²": 0.0, "highest_filled_level_eV": -3.69, "dipole_D": 4.92, "spin_in_other_methods": {"Hartree–Fock": 2}, "next_configuration_eV": 0.58, "starts_tried": 11}, {"distance_Å": 0.45, "screening": 0.0664, "electrons": "28 σ, 32 π, 12 δ", "spin": 0, "S²": 0.0, "highest_filled_level_eV": -4.2, "dipole_D": 4.47, "starts_tried": 12}, {"distance_Å": 0.5, "screening": 0.0544, "electrons": "28 σ, 32 π, 12 δ", "spin": 0, "S²": 0.0, "highest_filled_level_eV": -4.32, "dipole_D": 3.63, "next_configuration_eV": 0.69, "starts_tried": 12}, {"distance_Å": 0.6, "screening": 0.035, "electrons": "30 σ, 30 π, 12 δ", "spin": 2, "S²": 2.02, "highest_filled_level_eV": -4.23, "dipole_D": 3.51, "next_configuration_eV": 0.89, "starts_tried": 22}, {"distance_Å": 0.7, "screening": 0.0224, "electrons": "30 σ, 30 π, 12 δ", "spin": 2, "S²": 2.02, "highest_filled_level_eV": -3.73, "dipole_D": 3.58, "next_configuration_eV": 0.37, "starts_tried": 19}, {"distance_Å": 0.8, "screening": 0.015, "electrons": "30 σ, 30 π, 12 δ", "spin": 2, "S²": 2.02, "highest_filled_level_eV": -3.77, "dipole_D": 4.0, "next_configuration_eV": 0.4, "starts_tried": 17}, {"distance_Å": 0.9, "screening": 0.0104, "electrons": "30 σ, 30 π, 12 δ", "spin": 2, "S²": 2.01, "highest_filled_level_eV": -3.8, "dipole_D": 4.28, "next_configuration_eV": 0.32, "starts_tried": 23}, {"distance_Å": 1.0, "screening": 0.00734, "electrons": "30 σ, 31 π, 11 δ", "spin": 2, "S²": 2.01, "highest_filled_level_eV": -3.86, "dipole_D": 5.05, "spin_in_other_methods": {"Hartree–Fock": 4}, "next_configuration_eV": 0.01, "starts_tried": 21}, {"distance_Å": 1.1, "screening": 0.00521, "electrons": "30 σ, 31 π, 11 δ", "spin": 2, "S²": 2.01, "highest_filled_level_eV": -3.94, "dipole_D": 4.71, "spin_in_other_methods": {"Hartree–Fock": 4}, "next_configuration_eV": 0.24, "starts_tried": 27}, {"distance_Å": 1.2, "screening": 0.00371, "electrons": "30 σ, 32 π, 10 δ", "spin": 2, "S²": 2.06, "highest_filled_level_eV": -4.25, "dipole_D": 4.62, "next_configuration_eV": 0.23, "starts_tried": 23}, {"distance_Å": 1.3, "screening": 0.00264, "electrons": "30 σ, 32 π, 10 δ", "spin": 2, "S²": 2.07, "highest_filled_level_eV": -4.19, "dipole_D": 4.26, "next_configuration_eV": 0.56, "starts_tried": 18}, {"distance_Å": 1.4, "screening": 0.0019, "electrons": "30 σ, 32 π, 10 δ", "spin": 2, "S²": 2.07, "highest_filled_level_eV": -4.1, "dipole_D": 3.95, "spin_in_other_methods": {"Hartree–Fock": 6}, "next_configuration_eV": 0.23, "starts_tried": 21}, {"distance_Å": 1.5, "screening": 0.00138, "electrons": "31 σ, 31 π, 10 δ", "spin": 4, "S²": 6.06, "highest_filled_level_eV": -3.94, "dipole_D": 2.66, "spin_in_other_methods": {"LDA": 2, "ωB97M-V": 2, "Hartree–Fock": 6, "MP2": 2, "CCSD(T)": 2}, "next_configuration_eV": 0.16, "starts_tried": 22}, {"distance_Å": 1.6, "screening": 0.000989, "electrons": "31 σ, 31 π, 10 δ", "spin": 4, "S²": 6.08, "highest_filled_level_eV": -3.69, "dipole_D": 2.51, "spin_in_other_methods": {"Hartree–Fock": 6, "MP2": 2}, "next_configuration_eV": 0.5, "starts_tried": 16}, {"distance_Å": 1.8, "screening": 0.000507, "electrons": "32 σ, 30 π, 10 δ", "spin": 6, "S²": 12.01, "highest_filled_level_eV": -3.89, "dipole_D": 0.38, "spin_in_other_methods": {"LDA": 4, "ωB97M-V": 4}, "next_configuration_eV": 0.07, "starts_tried": 19}, {"distance_Å": 2.0, "screening": 0.000216, "electrons": "32 σ, 30 π, 10 δ", "spin": 6, "S²": 12.01, "highest_filled_level_eV": -4.01, "dipole_D": 0.48, "next_configuration_eV": 0.58, "starts_tried": 17}, {"distance_Å": 2.2, "screening": 5.78e-05, "electrons": "32 σ, 30 π, 10 δ", "spin": 6, "S²": 12.01, "highest_filled_level_eV": -4.12, "dipole_D": 0.51, "starts_tried": 18}, {"distance_Å": 2.4, "screening": -2.26e-05, "electrons": "32 σ, 30 π, 10 δ", "spin": 6, "S²": 12.02, "highest_filled_level_eV": -4.22, "dipole_D": 0.47, "starts_tried": 18}, {"distance_Å": 2.6, "screening": -5.79e-05, "electrons": "32 σ, 30 π, 10 δ", "spin": 6, "S²": 12.02, "highest_filled_level_eV": -4.32, "dipole_D": 0.4, "starts_tried": 17}]}, "convergence_with_the_basis": [{"distance_Å": 0.45, "r²SCAN_eV": {"double_zeta": 2712.5, "triple_zeta": 2679.1, "quadruple_zeta": 2674.8}, "triple_over_quadruple_in_%": 0.2}, {"distance_Å": 0.8, "r²SCAN_eV": {"double_zeta": 342.7, "triple_zeta": 339.6, "quadruple_zeta": 338.7}, "triple_over_quadruple_in_%": 0.3}, {"distance_Å": 1.4, "r²SCAN_eV": {"double_zeta": 24.96, "triple_zeta": 24.66, "quadruple_zeta": 24.57}, "triple_over_quadruple_in_%": 0.4}, {"distance_Å": 2.0, "r²SCAN_eV": {"double_zeta": 1.991, "triple_zeta": 1.961, "quadruple_zeta": 1.952}, "triple_over_quadruple_in_%": 0.5}], "against_VASP": {"about": "How close VASP's PAW files can come. These are other runs than those above: r²SCAN without spin and with Fermi smearing of 0.3 eV, for the pair and its atoms, so that both codes treat spin and occupations alike. The values are free energies. VASP had its PBE-made files, a cubic box of 11 Å and the stated cutoff. Its error is against PySCF with all electrons, and includes those of its frozen cores, its overlapping spheres, its cutoff and its box, and that of PySCF's basis. The box's reached 3.5% in tests with Cs, at 3 eV. VASP's error is given as a percentage only where the all-electron repulsion is over 3 eV. A null is a run that didn't converge or finish, as VASP's may not where its spheres overlap far.", "values": [{"distance_Å": 1.0, "all_electrons_eV": 129.1, "VASP_eV": {"Zn and Mo at 400 eV": 94.57, "Zn and Mo_pv at 400 eV": 113.2, "Zn_sv_GW and Mo_sv_GW at 900 eV": 154.1}, "error_in_%": {"Zn and Mo at 400 eV": -26.7, "Zn and Mo_pv at 400 eV": -12.3, "Zn_sv_GW and Mo_sv_GW at 900 eV": 19.4}}, {"distance_Å": 1.1, "all_electrons_eV": 82.01, "VASP_eV": {"Zn and Mo at 400 eV": 61.22, "Zn and Mo_pv at 400 eV": 70.43, "Zn_sv_GW and Mo_sv_GW at 900 eV": 90.33}, "error_in_%": {"Zn and Mo at 400 eV": -25.4, "Zn and Mo_pv at 400 eV": -14.1, "Zn_sv_GW and Mo_sv_GW at 900 eV": 10.1}}, {"distance_Å": 1.2, "all_electrons_eV": 52.25, "VASP_eV": {"Zn and Mo at 400 eV": 39.93, "Zn and Mo_pv at 400 eV": 44.69, "Zn_sv_GW and Mo_sv_GW at 900 eV": 54.81}, "error_in_%": {"Zn and Mo at 400 eV": -23.6, "Zn and Mo_pv at 400 eV": -14.5, "Zn_sv_GW and Mo_sv_GW at 900 eV": 4.9}}, {"distance_Å": 1.3, "all_electrons_eV": 33.32, "VASP_eV": {"Zn and Mo at 400 eV": 26.19, "Zn and Mo_pv at 400 eV": 29.21, "Zn_sv_GW and Mo_sv_GW at 900 eV": 34.09}, "error_in_%": {"Zn and Mo at 400 eV": -21.4, "Zn and Mo_pv at 400 eV": -12.3, "Zn_sv_GW and Mo_sv_GW at 900 eV": 2.3}}, {"distance_Å": 1.4, "all_electrons_eV": 21.22, "VASP_eV": {"Zn and Mo at 400 eV": 17.22, "Zn and Mo_pv at 400 eV": 19.53, "Zn_sv_GW and Mo_sv_GW at 900 eV": 21.47}, "error_in_%": {"Zn and Mo at 400 eV": -18.9, "Zn and Mo_pv at 400 eV": -7.9, "Zn_sv_GW and Mo_sv_GW at 900 eV": 1.2}}, {"distance_Å": 1.5, "all_electrons_eV": 13.39, "VASP_eV": {"Zn and Mo at 400 eV": 11.25, "Zn and Mo_pv at 400 eV": 13.06, "Zn_sv_GW and Mo_sv_GW at 900 eV": 13.51}, "error_in_%": {"Zn and Mo at 400 eV": -16.0, "Zn and Mo_pv at 400 eV": -2.5, "Zn_sv_GW and Mo_sv_GW at 900 eV": 0.9}}, {"distance_Å": 1.6, "all_electrons_eV": 8.243, "VASP_eV": {"Zn and Mo at 400 eV": 7.151, "Zn and Mo_pv at 400 eV": 8.472, "Zn_sv_GW and Mo_sv_GW at 900 eV": 8.327}, "error_in_%": {"Zn and Mo at 400 eV": -13.3, "Zn and Mo_pv at 400 eV": 2.8, "Zn_sv_GW and Mo_sv_GW at 900 eV": 1.0}}, {"distance_Å": 1.8, "all_electrons_eV": 2.521, "VASP_eV": {"Zn and Mo at 400 eV": 2.306, "Zn and Mo_pv at 400 eV": 2.787, "Zn_sv_GW and Mo_sv_GW at 900 eV": 2.553}}, {"distance_Å": 2.0, "all_electrons_eV": 0.04, "VASP_eV": {"Zn and Mo at 400 eV": 0.039, "Zn and Mo_pv at 400 eV": 0.12, "Zn_sv_GW and Mo_sv_GW at 900 eV": 0.052}}, {"distance_Å": 2.2, "all_electrons_eV": -0.912, "VASP_eV": {"Zn and Mo at 400 eV": -0.892, "Zn and Mo_pv at 400 eV": -0.883, "Zn_sv_GW and Mo_sv_GW at 900 eV": -0.907}}]}, "run_times": ["a free atom's levels in PySCF, in r²SCAN and then Hartree–Fock, to choose its frozen core, 2 runs (1 atoms): 3 to 10 s each on 16 vCPUs (AMD EPYC).", "all-electron runs of a free atom in PySCF: a search of its configurations in r²SCAN, and then LDA, PBE0, ωB97M-V, Hartree–Fock, MP2 and CCSD(T), 2 runs (1 atoms): 18 to 209 s each on 16 vCPUs (AMD EPYC).", "all-electron runs of the pair at each distance in PySCF: a search of its configurations in r²SCAN, and then LDA, PBE0, ωB97M-V, Hartree–Fock, MP2 and CCSD(T) (2 atoms): 5,982 s on 32 vCPUs (Intel Xeon).", "a search of the pair's configurations, in all-electron Hartree–Fock in PySCF (2 atoms): 2,328 s on 16 vCPUs (AMD EPYC).", "all-electron runs of a free atom in PySCF, from each high-spin filling of its s and d orbitals: r²SCAN, LDA, PBE0, ωB97M-V, Hartree–Fock, MP2 and CCSD(T) (1 atoms): 227 s on 16 vCPUs (AMD EPYC).", "all-electron r²SCAN single points without spin in PySCF, of the pair and its atoms (2 atoms): 150 s on 16 vCPUs (AMD EPYC)."]}